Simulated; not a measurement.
{"formula": "Ba3FeO5", "space_group": "Pnma", "property": "orbital make-up of the electronic states", "method": {"name": "r²SCAN+U (U = 2.5 eV on Fe), with Löwdin's projections of the states", "program": "our DFT code", "known_error": "In our tests on eleven compounds of Cr to Ni, VASP's U, which acts on other orbitals than our DFT code's, gave the d states 1 to 9 points more of the valence edge, in one made the lowest empty state another band's, and moved the d states' centre up by up to 0.4 eV and the anion's p down by up to 0.6 in the five where those were compared, while another choice of orbitals often changes a share by 10 to 60% of itself."}, "notes": ["Our DFT code projects the states on free atoms' orbitals, made orthogonal by Löwdin's method, and our own script averages over energy, so counts and shares are approximate.", "A shell's centre is the mean energy of the middle 80% of its filled states, over all its element's atoms, and its marks are the means around their 10% and 90% points. Its count includes its share of the bonds, so a formally empty shell has one too.", "What a shell has below the lowest energy that is counted, as in the 2s bands of N, O and F, is left out, so its count can be short.", "Energies are from the valence-band top, and states are counted down to −12 eV, or −17 for Ba 5p. A shell may have gaps between its marks, so its centre is a mean and needn't be a level. Weight in a distant band can pull a mark far out, and the centre too.", "The U lowers the filled states of the shell that it acts on and raises the empty ones, so these figures depend on its size.", "The shares of the highest filled and the lowest empty state are means over any states that are degenerate with them. Those within 0.3 eV can differ, since a flatter band nearby can outweigh that state.", "The rest of the states lies in shells that aren't named, such as most elements' outer s, or in no orbital, as between the atoms. Most metals' empty p shells aren't projected on, so their neighbours' counts and shares take in part of that weight.", "The empty d shell of Ba is projected on for the shares, and not for the counts.", "The d shell of Ba is wide enough to take in part of the neighbours' states, so its weight in the filled states can be too high.", "These states are calculated without spin–orbit coupling, which would split Ba 5p.", "The remaining notes are on the crystal's structure and ground state.", "Another structure of this formula, one from our own calculations in space group I422, lies 15 meV per atom below the crystal.", "A real form can lie above another if it is made at high pressure or temperature. DFT can also misrank two forms, as r²SCAN puts rutile above anatase, and hcp Co above bcc.", "In our tests on oxides, the gap in r²SCAN with a U missed measured ones by 0.5 eV on average, and was about as often too wide as too narrow.", "r²SCAN+U can choose the wrong magnetic order, or give one to a crystal that really has none."], "caution": "The crystal's structure or ground state is in some doubt; see the notes after the results.", "values": {"filled_shells": {"Ba 5p": {"electrons_per_atom": 5.9, "centre_eV": -11.38, "lower_mark_eV": -11.8, "upper_mark_eV": -10.5}, "Fe 3d": {"electrons_per_atom": 5.8, "centre_eV": -5.4, "lower_mark_eV": -6.8, "upper_mark_eV": -1.8}, "O 2p": {"electrons_per_atom": 5.2, "centre_eV": -2.32, "lower_mark_eV": -4.7, "upper_mark_eV": -0.4}}, "shares_within_0.3_eV_of_the_valence_band_top_percent": {"O 2p": 87, "Ba 5d": 7, "Fe 3d": 1, "the rest": 5}, "shares_within_0.3_eV_of_the_conduction_band_bottom_percent": {"O 2p": 59, "Fe 3d": 30, "Ba 5d": 5, "the rest": 6}, "shares_of_the_highest_filled_state_percent": {"O 2p": 88, "Ba 5d": 5, "Fe 3d": 2, "the rest": 5}, "shares_of_the_lowest_empty_state_percent": {"O 2p": 56, "Fe 3d": 31, "Ba 5d": 8, "the rest": 6}}, "structure": {"cell": {"a": 10.432, "b": 8.344, "c": 7.264}, "sites": [["Ba", "4c", 0.0276, 0.25, 0.1235], ["Ba", "8d", 0.1822, 0.0266, 0.5762], ["Fe", "4c", 0.407, 0.25, 0.8007], ["O", "4c", 0.0032, 0.25, 0.4974], ["O", "4c", 0.2341, 0.25, 0.84], ["O", "4c", 0.2824, 0.25, 0.3387], ["O", "8d", 0.0644, 0.5546, 0.2137]], "relaxed_in": "r²SCAN+U (U = 2.5 eV on Fe)", "starting_structure": "a measured one from the Crystallography Open Database"}, "ground_state": {"method": "r²SCAN+U", "program": "our DFT code", "energy_above_hull_meV_per_atom": 22, "magnetic_order": "antiferromagnetic"}, "notes_on_the_results": {"notes": ["The highest energy at which Ba 5p holds most of the states is −10.77 eV, and the next band begins 3.80 eV above that.", "The remaining notes are on the crystal's structure and ground state.", "The electrons with a U may settle in several states, and this is the lowest that a search found in this cell."]}, "run_times": {"this_property": ["Our DFT code, r²SCAN+U single point with density of states, 2 runs (72 atoms, 36 k-points, 175-point k-mesh for the density of states, spin-polarised): 17 to 22 min each on 16 vCPUs (AMD EPYC).", "Of these, the runs added for the analysis of the shells (methods run: r²SCAN+U) used 5.9 vCPU-hours.", "Of these, the runs added for the analysis of the band edges (methods run: r²SCAN+U) used 4.7 vCPU-hours.", "A calculation may also rest on runs that weren't added for it."]}}